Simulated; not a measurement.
{"material": "amorphous SiO₂/largely crystalline HfO₂ with an oxide layer of Po, at 3.6×10¹⁴ cations/cm²", "family": "thinner and thicker dipole layers between amorphous silica and largely crystalline hafnia", "design": {"dopant": "Po", "codopant": null, "share": 50, "cations": 4}, "added_cations_1e14_per_cm2": {"Po": 3.63}, "method": "Learned potentials made this structure. NEP89 quenched the two films, and PET-MAD relaxed them, and then, with every mass set to 25 u, melted the middle of the stack at 5000 K, held it at 3200 K for 4.5 ps, cooled it to 1400 K in 9 ps and then to 100 K, and relaxed it. r²SCAN at 500 eV (PAW, Γ point, dipole correction) then relaxed it for up to 12 steps, towards 0.12 eV/Å. Atoms tagged 0 stayed where the potentials put them, and those tagged 2 moved as one body. The undoped stacks' and crystalline oxides' values were calculated beforehand in the DFT code, with the same PAW files. A threshold shift is the vacuum step of a blank, which is the same stack with a layer of HfO₂, less this stack's. The blank's layer has as many cations as this one. What HSE06 adds to the blank is taken from a blank with eight. No cell was tested for whether bonds still join the silica to the hafnia.", "check_against_measurements": "At this dose the method failed its check. With La, Al and Y, mean shifts from the blank were 0.165 V off, where predicting no shift gives 0.166, though the three came out in the measured order. From the stack with no layer, which wasn't the check's zero, they were 0.05 V off. The measured values were interpolated or scaled from other doses, and the other elements and quantities are unchecked at this one. No measured shift was compared for Po.", "limits": "There is no silicon channel, gate metal or fixed charge, and the layer was put at the interface by hand. The potentials have no explicit long-range electrostatics. PET-MAD's energies favour large dipoles more than r²SCAN's do, so it probably exaggerates differences between layers. The slab's free faces can set its gap. The melt's height is fixed by an assumed volume for each oxide, which the added thickness mostly repeats.", "note": "This is one small glass. Its step scatters from glass to glass by 0.6 to 1.2 V, depending on the layer, so only the mean of many is a prediction. A state's shares are as the DFT code divides it among the atoms, and another division would give other shares.", "zero_of_the_shifts": "The blank only adds HfO₂ to HfO₂, which should shift nothing, yet its vacuum step lies 0.21 ± 0.05 V from that of the stack with no layer, for an unknown cause. So the zero of these shifts is unsure by about that much, and those from the blank were mostly more negative than the measured ones.", "threshold_shift_of_all_cells_V": {"mean": -0.795, "standard_error": 0.072, "cells": 125, "mean_from_the_stack_with_no_layer": -0.567}, "r2SCAN": {"vacuum_step_hafnia_less_silica_eV": -0.45, "slab_gap_eV": 2.543, "highest_filled_state_shares": {"O": 0.94, "Si": 0.0, "Hf": 0.06, "Po": 0.0}, "lowest_empty_state_shares": {"O": 0.48, "Si": 0.03, "Hf": 0.0, "Po": 0.49}, "threshold_shift_V": -0.739, "largest_force_left_eV_per_angstrom": 0.137, "dopants": {"Po": {"effective_coordination_number": 3.26, "oxygen_bond_angstrom": 2.06, "share_of_its_oxygens_on_Si": 0.46, "share_of_its_oxygens_on_Hf": 0.46}}, "Si_O_Si_bridges": 44, "oxygens_on_one_Si": 8, "O_O_bonds": 0}, "structure_from_the_learned_potentials": {"cell_angstrom": [10.5, 10.5, 28.0], "elements": "O O Si O O O O O O O Si O O O Si Si O O Si Si O O Si Si O O Si O Si Si O Si Si Si Si Si O Si Si O Si O Si O O O O O Si O O O O O O Si O O O O O O O Si O O Si O O O O O O Hf Hf Hf O O O Hf O O O O O Hf O O O Hf Hf Hf O O O Hf O O O O O Hf O O O O O O O Hf O O O O Hf O Hf O O Hf Hf O O O Hf O O O O O Hf O Hf Hf Hf Hf O Hf O O O Hf O Hf O Po Po O O O O O O Po O Po", "tags": "101000101101001011110110100000111000111111111010111100001000001000010111221122212111221111121222212112122121221211111212211122222221111211122221111111111111", "positions_angstrom": [[8.46, 8.67, 9.973], [10.096, 2.97, 6.012], [1.09, 9.867, 11.234], [10.276, 7.886, 8.135], [8.275, 9.634, 7.491], [0.673, 5.413, 7.253], [7.678, 3.168, 10.085], [6.567, 9.819, 5.346], [1.235, 6.183, 9.654], [1.494, 0.758, 11.956], [7.968, 6.648, 6.36], [6.039, 6.63, 13.042], [10.433, 0.871, 7.556], [6.603, 4.826, 8.352], [6.085, 8.218, 12.874], [10.237, 1.318, 6.001], [4.488, 4.478, 13.159], [0.756, 2.96, 13.366], [0.325, 4.265, 12.471], [2.342, 5.466, 10.619], [8.426, 7.992, 5.505], [3.942, 1.723, 10.925], [5.928, 5.07, 12.723], [3.906, 7.888, 7.91], [3.514, 6.535, 10.942], [9.047, 0.356, 5.377], [1.273, 0.52, 8.387], [5.052, 3.951, 6.531], [8.095, 9.594, 5.878], [8.754, 8.41, 8.443], [8.008, 0.445, 11.177], [3.689, 8.146, 10.906], [3.218, 2.525, 9.731], [2.573, 0.771, 5.847], [4.541, 2.48, 6.982], [5.128, 10.182, 6.012], [2.312, 8.818, 11.46], [1.735, 1.589, 13.316], [8.56, 9.44, 11.394], [7.594, 8.673, 12.445], [7.008, 4.718, 9.896], [4.998, 8.622, 11.718], [4.027, 3.365, 14.256], [2.916, 4.1, 9.98], [1.651, 5.076, 12.022], [2.347, 10.496, 7.283], [5.685, 0.73, 12.91], [4.578, 6.407, 7.762], [9.18, 3.906, 9.938], [8.492, 5.398, 10.101], [5.95, 4.92, 11.066], [10.198, 3.606, 11.114], [7.896, 7.128, 7.93], [5.435, 1.147, 6.694], [3.135, 2.264, 6.186], [9.962, 4.317, 6.974], [8.729, 2.365, 14.793], [4.354, 2.448, 8.588], [2.32, 7.533, 7.672], [6.473, 6.124, 6.003], [8.878, 5.3, 6.25], [1.109, 0.936, 5.166], [4.014, 8.565, 9.37], [0.96, 6.769, 8.147], [9.624, 3.639, 8.42], [4.681, 8.892, 6.897], [5.628, 5.337, 7.154], [1.87, 1.856, 9.116], [3.78, 10.468, 5.088], [10.148, 9.37, 11.824], [3.211, 2.201, 13.474], [0.935, 10.03, 9.616], [5.709, 5.712, 20.902], [6.964, 2.21, 22.483], [8.421, 0.433, 17.729], [5.862, 2.281, 18.753], [8.432, 5.714, 21.088], [5.71, 2.21, 20.901], [5.672, 0.461, 22.858], [3.221, 7.48, 17.761], [5.67, 7.467, 22.858], [1.75, 2.281, 17.002], [1.111, 0.893, 14.616], [9.692, 9.354, 17.374], [0.417, 3.962, 22.85], [9.548, 7.462, 21.376], [4.31, 2.235, 17.428], [9.738, 7.27, 19.01], [4.488, 9.109, 17.342], [3.26, 0.366, 17.468], [0.178, 2.407, 15.566], [6.966, 9.209, 22.483], [3.905, 0.365, 15.456], [3.184, 2.213, 21.097], [5.712, 9.207, 20.9], [9.547, 3.962, 21.375], [0.418, 0.462, 22.85], [7.013, 0.493, 19.131], [8.434, 9.211, 21.089], [6.957, 3.899, 18.565], [6.979, 1.768, 16.877], [4.296, 7.465, 21.388], [9.761, 0.505, 19.315], [8.114, 7.46, 22.906], [2.859, 3.962, 22.91], [4.531, 7.492, 19.303], [5.671, 3.964, 22.858], [9.888, 4.023, 19.243], [8.111, 3.962, 22.902], [1.709, 9.211, 22.483], [0.065, 4.366, 15.962], [0.417, 7.462, 22.85], [4.463, 0.38, 19.197], [1.79, 7.448, 19.181], [6.018, 5.673, 18.649], [7.196, 9.321, 17.108], [0.582, 2.278, 18.773], [0.46, 5.706, 20.894], [2.021, 9.113, 17.213], [1.71, 5.71, 22.482], [6.966, 5.712, 22.483], [1.773, 5.997, 17.089], [5.433, 2.694, 14.865], [1.74, 0.508, 18.886], [9.547, 0.463, 21.377], [3.182, 9.215, 21.097], [2.858, 0.463, 22.912], [3.182, 5.714, 21.096], [0.457, 2.21, 20.895], [8.113, 0.461, 22.905], [4.298, 0.463, 21.389], [9.725, 1.942, 17.25], [8.359, 7.602, 17.432], [0.663, 9.237, 18.735], [5.874, 9.207, 18.802], [4.298, 3.965, 21.386], [4.375, 5.741, 17.373], [3.253, 3.961, 17.465], [4.53, 3.97, 19.256], [0.459, 9.207, 20.895], [8.43, 2.211, 21.089], [1.711, 2.212, 22.482], [2.856, 7.462, 22.911], [0.606, 5.655, 18.839], [7.204, 6.049, 17.001], [5.8, 0.285, 14.982], [6.102, 1.438, 11.133], [9.996, 5.243, 13.423], [3.144, 4.051, 15.391], [7.112, 4.254, 13.442], [1.86, 4.0, 18.914], [9.647, 6.971, 15.937], [7.047, 7.524, 19.036], [7.307, 3.573, 15.515], [5.648, 8.828, 14.292], [0.651, 6.058, 15.095]]}, "structure_after_r2SCAN": {"cell_angstrom": [10.5, 10.5, 28.0], "elements": "O O Si O O O O O O O Si O O O Si Si O O Si Si O O Si Si O O Si O Si Si O Si Si Si Si Si O Si Si O Si O Si O O O O O Si O O O O O O Si O O O O O O O Si O O Si O O O O O O Hf Hf Hf O O O Hf O O O O O Hf O O O Hf Hf Hf O O O Hf O O O O O Hf O O O O O O O Hf O O O O Hf O Hf O O Hf Hf O O O Hf O O O O O Hf O Hf Hf Hf Hf O Hf O O O Hf O Hf O Po Po O O O O O O Po O Po", "tags": "101000101101001011110110100000111000111111111010111100001000001000010111221122212111221111121222212112122121221211111212211122222221111211122221111111111111", "positions_angstrom": [[8.382, 8.723, 9.951], [10.096, 2.97, 6.012], [1.0, 9.818, 11.186], [10.276, 7.886, 8.135], [8.275, 9.634, 7.491], [0.673, 5.413, 7.253], [7.594, 3.077, 10.018], [6.567, 9.819, 5.346], [1.185, 6.135, 9.643], [1.43, 0.715, 11.885], [7.968, 6.648, 6.36], [6.168, 6.345, 13.004], [10.433, 0.871, 7.556], [6.603, 4.826, 8.352], [6.049, 7.963, 12.904], [10.237, 1.318, 6.001], [4.294, 4.431, 13.184], [0.569, 2.86, 13.361], [0.136, 4.152, 12.443], [2.22, 5.379, 10.657], [8.426, 7.992, 5.505], [4.165, 1.789, 10.988], [5.754, 4.85, 12.612], [3.906, 7.888, 7.91], [3.386, 6.443, 10.992], [9.047, 0.356, 5.377], [1.273, 0.52, 8.387], [5.052, 3.951, 6.531], [8.095, 9.594, 5.878], [8.754, 8.41, 8.443], [7.826, 0.41, 11.34], [3.607, 8.045, 10.93], [3.299, 2.476, 9.795], [2.573, 0.771, 5.847], [4.541, 2.48, 6.982], [5.128, 10.182, 6.012], [2.225, 8.763, 11.425], [1.552, 1.494, 13.288], [8.434, 9.404, 11.42], [7.513, 8.528, 12.438], [6.92, 4.614, 9.89], [4.902, 8.377, 11.823], [3.782, 3.305, 14.27], [2.845, 4.013, 10.078], [1.444, 5.018, 12.03], [2.347, 10.496, 7.283], [5.558, 0.383, 13.144], [4.578, 6.407, 7.762], [9.085, 3.829, 9.916], [8.387, 5.307, 10.176], [5.741, 4.778, 10.954], [10.102, 3.446, 11.071], [7.896, 7.128, 7.93], [5.435, 1.147, 6.694], [3.135, 2.264, 6.186], [9.962, 4.317, 6.974], [8.364, 1.976, 14.714], [4.354, 2.448, 8.588], [2.32, 7.533, 7.672], [6.473, 6.124, 6.003], [8.878, 5.3, 6.25], [1.109, 0.936, 5.166], [4.004, 8.486, 9.411], [0.96, 6.769, 8.147], [9.624, 3.639, 8.42], [4.681, 8.892, 6.897], [5.628, 5.337, 7.154], [1.954, 1.752, 9.209], [3.78, 10.468, 5.088], [10.042, 9.382, 11.788], [3.025, 2.118, 13.455], [0.865, 9.989, 9.569], [5.173, 5.515, 20.897], [6.428, 2.013, 22.478], [7.985, 0.222, 17.732], [5.381, 2.098, 18.786], [7.896, 5.517, 21.084], [5.174, 2.014, 20.896], [5.136, 0.264, 22.853], [2.724, 7.289, 17.752], [5.134, 7.27, 22.853], [1.356, 2.045, 16.956], [0.849, 0.724, 14.501], [9.214, 9.132, 17.368], [-0.119, 3.766, 22.845], [9.012, 7.265, 21.371], [3.909, 2.013, 17.368], [9.228, 7.037, 18.965], [4.041, 8.915, 17.285], [2.744, 0.194, 17.446], [-0.19, 2.134, 15.494], [6.43, 9.012, 22.478], [3.393, 0.045, 15.378], [2.648, 2.016, 21.093], [5.176, 9.01, 20.895], [9.011, 3.765, 21.37], [-0.118, 0.265, 22.846], [6.509, 0.31, 19.081], [7.898, 9.014, 21.085], [6.463, 3.711, 18.631], [6.63, 1.648, 16.858], [3.76, 7.268, 21.383], [9.257, 0.31, 19.306], [7.578, 7.264, 22.901], [2.323, 3.766, 22.905], [4.02, 7.321, 19.287], [5.135, 3.768, 22.854], [9.392, 3.811, 19.212], [7.575, 3.765, 22.897], [1.173, 9.014, 22.478], [-0.424, 4.083, 15.874], [-0.119, 7.265, 22.846], [3.938, 0.175, 19.175], [1.294, 7.246, 19.17], [5.507, 5.486, 18.663], [6.712, 9.138, 17.09], [0.106, 2.089, 18.769], [-0.076, 5.509, 20.889], [1.539, 8.928, 17.22], [1.174, 5.513, 22.477], [6.43, 5.515, 22.478], [1.241, 5.812, 17.06], [5.139, 2.594, 14.901], [1.237, 0.318, 18.868], [9.011, 0.266, 21.372], [2.646, 9.018, 21.092], [2.322, 0.266, 22.908], [2.646, 5.517, 21.091], [-0.079, 2.013, 20.891], [7.577, 0.264, 22.9], [3.762, 0.266, 21.384], [9.337, 1.679, 17.188], [7.84, 7.378, 17.411], [0.175, 9.027, 18.743], [5.369, 9.023, 18.811], [3.762, 3.768, 21.381], [3.868, 5.554, 17.385], [2.812, 3.736, 17.442], [4.013, 3.753, 19.227], [-0.077, 9.011, 20.89], [7.894, 2.014, 21.084], [1.175, 2.015, 22.477], [2.32, 7.266, 22.906], [0.098, 5.447, 18.852], [6.695, 5.803, 17.018], [5.324, -0.174, 15.164], [6.181, 1.666, 11.79], [9.683, 5.07, 13.325], [2.814, 3.935, 15.366], [6.788, 3.682, 13.108], [1.362, 3.792, 18.842], [9.094, 6.704, 15.898], [6.544, 7.342, 19.02], [7.027, 3.222, 15.552], [5.574, 8.446, 14.372], [0.155, 5.84, 15.135]]}, "run_times": ["melt and quench of 2 cells with the learned potential PET-MAD, 64 runs (156 atoms): 1,996 to 5,693 s each on 4 vCPUs (AMD EPYC, Intel Xeon).", "r²SCAN relaxation, 128 runs (156 atoms): 351 to 2,498 s each on 16 vCPUs (AMD EPYC, Intel Xeon).", "HSE06 single point, 4 runs (156 atoms): 860 to 1,402 s each on 16 vCPUs (AMD EPYC, Intel Xeon)."]}